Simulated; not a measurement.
{"formula": "YPd2Ge2", "space_group": "I4/mmm", "property": "surface energy and work function", "of": {"face": "(1 0 1)", "terminations": ["Y, with Pd at 0.98 Å beneath it as cut", "Pd, with Ge at 0.51 Å beneath it as cut"]}, "method": {"name": "r²SCAN on a slab", "program": "dft", "known_error": "In our r²SCAN tests, work functions were 0.2 eV too low on average and up to 0.7 (37 faces of 16 crystals), and five elements' mean surface energies within 21% of measurement; compounds' are untested."}, "notes": ["The surface stress is rough: in our test on one face of a metal, it went from 0.8 to 1.9 N/m with the mesh and the thickness.", "The cut breaks 17.2 Y–Ge (3.23 Å), 17.2 Y–Pd (3.30 Å), 8.6 Pd–Ge (2.50 Å) and 8.6 Pd–Pd (2.99 Å) bonds per nm², for the two new faces together.", "The slab's two sides differ, so its energy and stress are their means, and any pair of numbers is in the order of the terminations.", "The slab is bare and stoichiometric. A learned potential (PET-OMat) chose its cut and starting positions, from which r²SCAN relaxed it, with its middle held. A reconstruction may have been missed, and no other thickness was tried."], "caution": "The crystal's structure or ground state is in some doubt; see the notes after the results.", "structure": {"cell": {"a": 4.233, "c": 10.152}, "sites": [["Y", "2a", 0, 0, 0], ["Pd", "4d", 0, 0.5, 0.25], ["Ge", "4e", 0, 0, 0.3806]], "relaxed_in": "r²SCAN", "starting_structure": "a calculated one from the Open Quantum Materials Database", "slab": {"atoms": 20, "thickness_A": 15.6, "surface_cell": {"a": 4.23, "b": 5.89, "gamma": 111.0}}}, "values": {"mean_surface_energy_J_per_m2": 1.34, "work_function_eV": [2.72, 4.81], "mean_tensile_surface_stress_averaged_over_directions_N_per_m": 0.9, "outer_atoms_move_out_from_slab_middle_A": [{"Y": -0.44}, {"Pd": -0.34}]}, "ground_state": {"method": "r²SCAN", "program": "dft", "energy_above_hull_meV_per_atom": 0, "magnetic_order": "none"}, "notes_on_the_results": {"notes": ["Another cut of this face gives 1.32 J/m².", "The remaining notes are on the crystal's structure and ground state.", "Learned potentials relaxed some other structures of this formula and put them higher, and DFT didn't calculate them, so one may still be lower."]}, "run_times": {"this_property": ["The learned potential PET-OMat, first guess at the structure, which DFT may not use (5 atoms): 10 s on 4 vCPUs (AMD EPYC).", "The learned potential PET-OMat, screening and relaxations of candidate slabs, 3 runs (at most 112 atoms): from 24 s (1 face) to 1.9 min (13 faces) on 16 vCPUs (Intel Xeon), summing to 2.8 min.", "r²SCAN relaxation in a fixed cell, 4 runs (cell with vacuum): from 13 s (15 atoms, 81 k-points, 4 steps) to 51 s (20 atoms, 81 k-points, 4 steps) on 16 vCPUs (AMD EPYC), summing to 2.7 min.", "r²SCAN single point, 4 runs: from 21 s (10 atoms, 1,105 k-points) to 70 s (30 atoms, 91 k-points, cell with vacuum) on 16 vCPUs (AMD EPYC), summing to 3.2 min.", "r²SCAN single point, 4 runs: from 15 s (5 atoms, 13×13×13 k-mesh) to 73 s (15 atoms, 169 k-points, cell with vacuum) on 4 vCPUs (AMD EPYC), summing to 3.5 min.", "Together these used 2.6 vCPU-hours.", "These runs were for 4 cuts of its faces together."]}}